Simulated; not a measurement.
{"formula": "RbPbPS4", "space_group": "P2_12_12_1", "property": "infrared spectrum", "method": {"name": "r²SCAN+rVV10, from the harmonic vibrations at Γ and the Born charges, with the response to a field in r²SCAN", "program": "dft", "known_error": "In our tests of r²SCAN on 200 measured infrared and Raman lines of 41 crystals, half of the frequencies were within 1.6% and nine in ten within 7%, soft ones worst, but no intensity was compared with a measurement."}, "notes": ["By symmetry, the optical modes are 21A, seen in Raman spectra alone; and 20B1 + 20B2 + 20B3, seen in both Raman and infrared spectra.", "Only a few kinds of bond are examined in naming a mode's motion, so it may also stretch others.", "The lines are at their harmonic, transverse frequencies. Stability away from Γ wasn't calculated. Intensities are areas, averaged over directions and for a mole of the formula as it's written. A relative one has the largest as 100, and is null where symmetry forbids the line. Brackets give the direction of the field that is absorbed. Only the main shares of the kinetic energy are given.", "The values leave out spin–orbit coupling.", "The remaining notes are on the crystal's structure and ground state.", "The gap in r²SCAN+rVV10 is typically 20 to 30% too narrow, by our tests.", "With spin–orbit coupling a gap in r²SCAN+rVV10 is usually too narrow, so it needn't be nearer the real one than the gap without."], "caution": "Some of these results are doubtful; see the notes after them.", "structure": {"cell": {"a": 6.435, "b": 6.712, "c": 17.191}, "sites": [["Rb", "4a", 0.0114, 0.0045, 0.0423], ["Pb", "4a", 0.2117, 0.5262, 0.7302], ["P", "4a", 0.2191, 0.0114, 0.3476], ["S", "4a", 0.0438, 0.5062, 0.0866], ["S", "4a", 0.098, 0.7502, 0.8745], ["S", "4a", 0.1114, 0.2411, 0.8675], ["S", "4a", 0.1511, 0.0336, 0.2304]], "relaxed_in": "r²SCAN+rVV10", "starting_structure": "a measured one from the Crystallography Open Database"}, "values": {"infrared_active_lines": 60, "strongest_line_cm-1": 544, "its_intensity_km_per_mol": 432, "total_intensity_km_per_mol": 2142, "highest_polar_longitudinal_frequency_cm-1": 587, "lines": [{"frequency_cm-1": 8, "symmetry": "B1 (∥ c)", "relative_intensity": 0, "raman_active": true, "kinetic_energy": "Pb 49%, S 31%"}, {"frequency_cm-1": 25, "symmetry": "A", "relative_intensity": null, "raman_active": true, "kinetic_energy": "Pb 80%"}, {"frequency_cm-1": 32, "symmetry": "A", "relative_intensity": null, "raman_active": true, "kinetic_energy": "Rb 85%"}, {"frequency_cm-1": 35, "symmetry": "B2 (∥ b)", "relative_intensity": 5, "raman_active": true, "kinetic_energy": "Rb 51%, S 23%, Pb 23%"}, {"frequency_cm-1": 38, "symmetry": "B3 (∥ a)", "relative_intensity": 0, "raman_active": true, "kinetic_energy": "Rb 61%, Pb 33%"}, {"frequency_cm-1": 43, "symmetry": "B2 (∥ b)", "relative_intensity": 11, "raman_active": true, "kinetic_energy": "Pb 61%, Rb 20%"}, {"frequency_cm-1": 43, "symmetry": "B1 (∥ c)", "relative_intensity": 0, "raman_active": true, "kinetic_energy": "Pb 50%, Rb 33%"}, {"frequency_cm-1": 43, "symmetry": "B3 (∥ a)", "relative_intensity": 0, "raman_active": true, "kinetic_energy": "Pb 64%, S 20%"}, {"frequency_cm-1": 45, "symmetry": "B3 (∥ a)", "relative_intensity": 2, "raman_active": true, "kinetic_energy": "Pb 83%"}, {"frequency_cm-1": 46, "symmetry": "B1 (∥ c)", "relative_intensity": 0, "raman_active": true, "kinetic_energy": "Rb 70%, Pb 20%"}, {"frequency_cm-1": 47, "symmetry": "A", "relative_intensity": null, "raman_active": true, "kinetic_energy": "Pb 74%, S 17%"}, {"frequency_cm-1": 49, "symmetry": "A", "relative_intensity": null, "raman_active": true, "kinetic_energy": "Pb 42%, S 30%, Rb 22%"}, {"frequency_cm-1": 50, "symmetry": "B2 (∥ b)", "relative_intensity": 2, "raman_active": true, "kinetic_energy": "Pb 70%, Rb 27%"}, {"frequency_cm-1": 50, "symmetry": "B1 (∥ c)", "relative_intensity": 0, "raman_active": true, "kinetic_energy": "Rb 52%, Pb 42%"}, {"frequency_cm-1": 56, "symmetry": "A", "relative_intensity": null, "raman_active": true, "kinetic_energy": "Pb 70%, S 16%"}, {"frequency_cm-1": 56, "symmetry": "B2 (∥ b)", "relative_intensity": 0, "raman_active": true, "kinetic_energy": "Pb 66%, Rb 21%"}, {"frequency_cm-1": 61, "symmetry": "B3 (∥ a)", "relative_intensity": 0, "raman_active": true, "kinetic_energy": "Rb 70%, S 24%"}, {"frequency_cm-1": 67, "symmetry": "A", "relative_intensity": null, "raman_active": true, "kinetic_energy": "Rb 60%, S 36%"}, {"frequency_cm-1": 68, "symmetry": "B2 (∥ b)", "relative_intensity": 18, "raman_active": true, "kinetic_energy": "S 46%, Rb 44%"}, {"frequency_cm-1": 74, "symmetry": "A", "relative_intensity": null, "raman_active": true, "kinetic_energy": "Rb 74%, S 19%"}, {"frequency_cm-1": 81, "symmetry": "B2 (∥ b)", "relative_intensity": 4, "raman_active": true, "kinetic_energy": "Rb 59%, S 29%"}, {"frequency_cm-1": 82, "symmetry": "B3 (∥ a)", "relative_intensity": 2, "raman_active": true, "kinetic_energy": "Rb 87%"}, {"frequency_cm-1": 86, "symmetry": "B1 (∥ c)", "relative_intensity": 0, "raman_active": true, "kinetic_energy": "Rb 53%, Pb 33%"}, {"frequency_cm-1": 93, "symmetry": "B1 (∥ c)", "relative_intensity": 2, "raman_active": true, "kinetic_energy": "S 46%, Pb 29%, Rb 16%"}, {"frequency_cm-1": 94, "symmetry": "B3 (∥ a)", "relative_intensity": 59, "raman_active": true, "kinetic_energy": "S 53%, Pb 28%"}, {"frequency_cm-1": 98, "symmetry": "A", "relative_intensity": null, "raman_active": true, "kinetic_energy": "S 73%"}, {"frequency_cm-1": 101, "symmetry": "B2 (∥ b)", "relative_intensity": 0, "raman_active": true, "kinetic_energy": "S 88%", "motion": "turns PS₄ groups"}, {"frequency_cm-1": 103, "symmetry": "B2 (∥ b)", "relative_intensity": 1, "raman_active": true, "kinetic_energy": "S 57%, Rb 21%", "motion": "shifts PS₄ groups"}, {"frequency_cm-1": 104, "symmetry": "B1 (∥ c)", "relative_intensity": 10, "raman_active": true, "kinetic_energy": "S 55%, P 19%, Rb 18%", "motion": "shifts PS₄ groups"}, {"frequency_cm-1": 104, "symmetry": "B3 (∥ a)", "relative_intensity": 0, "raman_active": true, "kinetic_energy": "S 62%, Rb 24%", "motion": "shifts PS₄ groups"}, {"frequency_cm-1": 106, "symmetry": "A", "relative_intensity": null, "raman_active": true, "kinetic_energy": "S 73%"}, {"frequency_cm-1": 107, "symmetry": "B1 (∥ c)", "relative_intensity": 5, "raman_active": true, "kinetic_energy": "S 76%", "motion": "turns PS₄ groups"}, {"frequency_cm-1": 109, "symmetry": "B3 (∥ a)", "relative_intensity": 9, "raman_active": true, "kinetic_energy": "S 87%", "motion": "turns PS₄ groups"}, {"frequency_cm-1": 115, "symmetry": "B1 (∥ c)", "relative_intensity": 12, "raman_active": true, "kinetic_energy": "S 66%, P 17%", "motion": "shifts PS₄ groups"}, {"frequency_cm-1": 121, "symmetry": "A", "relative_intensity": null, "raman_active": true, "kinetic_energy": "S 89%", "motion": "turns PS₄ groups"}, {"frequency_cm-1": 125, "symmetry": "B2 (∥ b)", "relative_intensity": 2, "raman_active": true, "kinetic_energy": "S 82%", "motion": "turns PS₄ groups"}, {"frequency_cm-1": 128, "symmetry": "B3 (∥ a)", "relative_intensity": 0, "raman_active": true, "kinetic_energy": "S 93%", "motion": "turns PS₄ groups"}, {"frequency_cm-1": 131, "symmetry": "A", "relative_intensity": null, "raman_active": true, "kinetic_energy": "S 71%, P 19%", "motion": "shifts PS₄ groups"}, {"frequency_cm-1": 131, "symmetry": "B1 (∥ c)", "relative_intensity": 0, "raman_active": true, "kinetic_energy": "S 93%", "motion": "turns PS₄ groups"}, {"frequency_cm-1": 131, "symmetry": "B2 (∥ b)", "relative_intensity": 3, "raman_active": true, "kinetic_energy": "S 64%, P 21%", "motion": "shifts PS₄ groups"}, {"frequency_cm-1": 134, "symmetry": "B3 (∥ a)", "relative_intensity": 0, "raman_active": true, "kinetic_energy": "S 54%, Pb 23%, P 22%", "motion": "shifts PS₄ groups"}, {"frequency_cm-1": 137, "symmetry": "A", "relative_intensity": null, "raman_active": true, "kinetic_energy": "S 90%", "motion": "turns PS₄ groups"}, {"frequency_cm-1": 138, "symmetry": "B2 (∥ b)", "relative_intensity": 3, "raman_active": true, "kinetic_energy": "S 91%", "motion": "turns PS₄ groups"}, {"frequency_cm-1": 156, "symmetry": "B3 (∥ a)", "relative_intensity": 1, "raman_active": true, "kinetic_energy": "S 99%", "motion": "turns PS₄ groups"}, {"frequency_cm-1": 157, "symmetry": "B1 (∥ c)", "relative_intensity": 0, "raman_active": true, "kinetic_energy": "S 97%", "motion": "turns PS₄ groups"}, {"frequency_cm-1": 189, "symmetry": "B1 (∥ c)", "relative_intensity": 0, "raman_active": true, "kinetic_energy": "S 99%", "motion": "bends PS₄ groups"}, {"frequency_cm-1": 190, "symmetry": "B3 (∥ a)", "relative_intensity": 0, "raman_active": true, "kinetic_energy": "S 98%", "motion": "bends PS₄ groups"}, {"frequency_cm-1": 192, "symmetry": "B2 (∥ b)", "relative_intensity": 1, "raman_active": true, "kinetic_energy": "S 99%", "motion": "bends PS₄ groups"}, {"frequency_cm-1": 193, "symmetry": "A", "relative_intensity": null, "raman_active": true, "kinetic_energy": "S 98%", "motion": "bends PS₄ groups"}, {"frequency_cm-1": 216, "symmetry": "A", "relative_intensity": null, "raman_active": true, "kinetic_energy": "S 99%", "motion": "bends PS₄ groups"}, {"frequency_cm-1": 216, "symmetry": "B2 (∥ b)", "relative_intensity": 2, "raman_active": true, "kinetic_energy": "S 99%", "motion": "bends PS₄ groups"}, {"frequency_cm-1": 227, "symmetry": "B1 (∥ c)", "relative_intensity": 0, "raman_active": true, "kinetic_energy": "S 98%", "motion": "bends PS₄ groups"}, {"frequency_cm-1": 228, "symmetry": "B3 (∥ a)", "relative_intensity": 4, "raman_active": true, "kinetic_energy": "S 98%", "motion": "bends PS₄ groups"}, {"frequency_cm-1": 251, "symmetry": "A", "relative_intensity": null, "raman_active": true, "kinetic_energy": "S 83%, P 17%", "motion": "bends PS₄ groups"}, {"frequency_cm-1": 251, "symmetry": "B3 (∥ a)", "relative_intensity": 0, "raman_active": true, "kinetic_energy": "S 85%", "motion": "bends PS₄ groups"}, {"frequency_cm-1": 251, "symmetry": "B1 (∥ c)", "relative_intensity": 0, "raman_active": true, "kinetic_energy": "S 85%", "motion": "bends PS₄ groups"}, {"frequency_cm-1": 251, "symmetry": "B2 (∥ b)", "relative_intensity": 7, "raman_active": true, "kinetic_energy": "S 83%, P 17%", "motion": "bends PS₄ groups"}, {"frequency_cm-1": 261, "symmetry": "B3 (∥ a)", "relative_intensity": 22, "raman_active": true, "kinetic_energy": "S 83%, P 16%", "motion": "bends PS₄ groups"}, {"frequency_cm-1": 261, "symmetry": "B1 (∥ c)", "relative_intensity": 1, "raman_active": true, "kinetic_energy": "S 84%, P 16%", "motion": "bends PS₄ groups"}, {"frequency_cm-1": 263, "symmetry": "A", "relative_intensity": null, "raman_active": true, "kinetic_energy": "S 83%, P 16%", "motion": "bends PS₄ groups"}, {"frequency_cm-1": 264, "symmetry": "B2 (∥ b)", "relative_intensity": 4, "raman_active": true, "kinetic_energy": "S 83%, P 16%", "motion": "bends PS₄ groups"}, {"frequency_cm-1": 281, "symmetry": "B1 (∥ c)", "relative_intensity": 4, "raman_active": true, "kinetic_energy": "S 88%", "motion": "bends PS₄ groups"}, {"frequency_cm-1": 282, "symmetry": "B3 (∥ a)", "relative_intensity": 3, "raman_active": true, "kinetic_energy": "S 89%", "motion": "bends PS₄ groups"}, {"frequency_cm-1": 283, "symmetry": "A", "relative_intensity": null, "raman_active": true, "kinetic_energy": "S 89%", "motion": "bends PS₄ groups"}, {"frequency_cm-1": 284, "symmetry": "B2 (∥ b)", "relative_intensity": 0, "raman_active": true, "kinetic_energy": "S 90%", "motion": "bends PS₄ groups"}, {"frequency_cm-1": 421, "symmetry": "B2 (∥ b)", "relative_intensity": 0, "raman_active": true, "kinetic_energy": "S 99%", "motion": "stretches P–S symmetrically"}, {"frequency_cm-1": 421, "symmetry": "A", "relative_intensity": null, "raman_active": true, "kinetic_energy": "S 99%", "motion": "stretches P–S symmetrically"}, {"frequency_cm-1": 421, "symmetry": "B1 (∥ c)", "relative_intensity": 0, "raman_active": true, "kinetic_energy": "S 99%", "motion": "stretches P–S symmetrically"}, {"frequency_cm-1": 422, "symmetry": "B3 (∥ a)", "relative_intensity": 2, "raman_active": true, "kinetic_energy": "S 99%", "motion": "stretches P–S symmetrically"}, {"frequency_cm-1": 524, "symmetry": "A", "relative_intensity": null, "raman_active": true, "kinetic_energy": "P 62%, S 38%", "motion": "stretches P–S antisymmetrically"}, {"frequency_cm-1": 525, "symmetry": "B2 (∥ b)", "relative_intensity": 14, "raman_active": true, "kinetic_energy": "P 62%, S 38%", "motion": "stretches P–S antisymmetrically"}, {"frequency_cm-1": 531, "symmetry": "B1 (∥ c)", "relative_intensity": 28, "raman_active": true, "kinetic_energy": "P 61%, S 38%", "motion": "stretches P–S antisymmetrically"}, {"frequency_cm-1": 537, "symmetry": "B3 (∥ a)", "relative_intensity": 33, "raman_active": true, "kinetic_energy": "P 61%, S 39%", "motion": "stretches P–S antisymmetrically"}, {"frequency_cm-1": 541, "symmetry": "B1 (∥ c)", "relative_intensity": 2, "raman_active": true, "kinetic_energy": "P 61%, S 38%", "motion": "stretches P–S antisymmetrically"}, {"frequency_cm-1": 542, "symmetry": "B3 (∥ a)", "relative_intensity": 2, "raman_active": true, "kinetic_energy": "P 61%, S 39%", "motion": "stretches P–S antisymmetrically"}, {"frequency_cm-1": 543, "symmetry": "A", "relative_intensity": null, "raman_active": true, "kinetic_energy": "P 62%, S 38%", "motion": "stretches P–S antisymmetrically"}, {"frequency_cm-1": 544, "symmetry": "B2 (∥ b)", "relative_intensity": 100, "raman_active": true, "kinetic_energy": "P 62%, S 38%", "motion": "stretches P–S antisymmetrically"}, {"frequency_cm-1": 557, "symmetry": "A", "relative_intensity": null, "raman_active": true, "kinetic_energy": "P 64%, S 36%", "motion": "stretches P–S antisymmetrically"}, {"frequency_cm-1": 564, "symmetry": "B3 (∥ a)", "relative_intensity": 97, "raman_active": true, "kinetic_energy": "P 64%, S 36%", "motion": "stretches P–S antisymmetrically"}, {"frequency_cm-1": 567, "symmetry": "B2 (∥ b)", "relative_intensity": 3, "raman_active": true, "kinetic_energy": "P 64%, S 36%", "motion": "stretches P–S antisymmetrically"}, {"frequency_cm-1": 572, "symmetry": "B1 (∥ c)", "relative_intensity": 9, "raman_active": true, "kinetic_energy": "P 65%, S 35%", "motion": "stretches P–S antisymmetrically"}]}, "ground_state": {"method": "r²SCAN+rVV10", "program": "dft", "energy_above_hull_meV_per_atom": 0, "magnetic_order": "none"}, "notes_on_the_results": {"notes": ["The second strongest line, at 564 cm⁻¹, is 97% as strong as the strongest, so a small error could make them change places.", "The Born charges, as means over directions and each element's atoms, are 1.39 for Rb, 3.27 for Pb, 2.41 for P and −1.77 for S. A line's dipole needn't follow from the mean Born charges, since their principal values run from 1.14 to 1.79 for Rb, from 2.20 to 4.20 for Pb, from 1.17 to 3.32 for P and from −2.65 to −0.87 for S.", "The lowest vibration at Γ, at 8 cm⁻¹, is too near zero to tell whether the crystal would distort.", "The stiffness against its softest strain is too small, or too uncertain, to tell whether the structure is mechanically stable."]}, "run_times": {"this_property": ["r²SCAN+rVV10 finite-difference Γ-point phonons with their ground state (28 atoms, 24 k-points): 8.9 min on 16 vCPUs (Intel Xeon).", "r²SCAN DFPT permittivity and Born charges with their ground state (28 atoms, 24 k-points, further k-points of its own for the field's response): 49 s on 16 vCPUs (AMD EPYC).", "Together these used 2.6 vCPU-hours."]}}